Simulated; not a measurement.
{"formula": "KCeO2", "space_group": "R-3m", "property": "band gap", "method": {"name": "HSE06, without phonons or spin–orbit coupling", "program": "dft", "known_error": "We have no test on such magnets, and in our tests on 44 magnetic insulators of 3d metals HSE06 missed the measured gap by 0.7 eV on average."}, "notes": ["Whether the gap is direct is judged in the zone of the magnetic cell, which is 4 times as large as the crystal's primitive cell and folds its bands.", "The remaining notes are on the crystal's structure and ground state.", "r²SCAN+U can choose the wrong magnetic order, or give one to a crystal that really has none."], "values": {"band_gap_eV": 2.75, "gap_type": "direct", "least_direct_gap_eV": 2.75, "sizes_of_the_largest_moments_within_atomic_spheres_μB": {"Ce": 0.93}}, "structure": {"cell": {"a": 3.66, "c": 18.636}, "sites": [["K", "3a", 0, 0, 0], ["Ce", "3b", 0, 0, 0.5], ["O", "6c", 0, 0, 0.2307]], "relaxed_in": "r²SCAN+U (U = 1 eV on Ce)", "starting_structure": "a calculated one from the Alexandria database"}, "ground_state": {"method": "r²SCAN+U", "program": "dft", "energy_above_hull_meV_per_atom": 0, "band_gap_eV": 1.27, "magnetic_order": "antiferromagnetic"}, "run_times": {"this_property": ["HSE06 single point with band energies (16 atoms, 30 k-points, bands at 7 k-points, spin-polarised): 7.0 min on 16 vCPUs (AMD EPYC)."]}}